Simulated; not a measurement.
{"formula": "Zn2In2S5", "space_group": "R3m", "property": "relaxed structure and ground state", "method": {"name": "RPBE", "program": "dft", "in_general": "The crystal is relaxed with density functional theory in a plane-wave PAW code, using RPBE, a GGA functional, with spin. DFT starts from a learned potential's guess (PET-MAD or PET-OMat) where that lies near the starting structure, and from the starting structure too where the guess goes far. A few collinear magnetic orders are tried wherever a moment survives, and the relaxation keeps the starting symmetry unless such an order lowers it. All this is at 0 K, for perfectly ordered crystals, without zero-point energy, spin–orbit coupling, a Hubbard U or long-range dispersion forces."}, "values": {"volume_Å3_per_atom": 24.06, "density_g_per_cm3": 3.99, "formation_energy_eV_per_atom": -0.564, "band_gap_eV": 0.0, "magnetic_order": "none"}, "structure": {"cell": {"a": 3.965, "c": 47.715}, "sites": [["Zn", "3a", 0, 0, 0], ["Zn", "3a", 0, 0, 0.1719], ["In", "3a", 0, 0, 0.4054], ["In", "3a", 0, 0, 0.5874], ["S", "3a", 0, 0, 0.094], ["S", "3a", 0, 0, 0.2271], ["S", "3a", 0, 0, 0.3525], ["S", "3a", 0, 0, 0.4929], ["S", "3a", 0, 0, 0.9526]], "relaxed_in": "RPBE", "starting_structure": "a calculated one from the Materials Project", "before_relaxation": {"space_group": "R3m", "cell": {"a": 3.922, "c": 46.897}, "sites": [["Zn", "3a", 0, 0, 0], ["Zn", "3a", 0, 0, 0.1711], ["In", "3a", 0, 0, 0.4051], ["In", "3a", 0, 0, 0.5868], ["S", "3a", 0, 0, 0.094], ["S", "3a", 0, 0, 0.2259], ["S", "3a", 0, 0, 0.3517], ["S", "3a", 0, 0, 0.4911], ["S", "3a", 0, 0, 0.9521]]}}, "notes_on_the_results": {"notes": ["Relaxed Zn₂In₂S₅: space group R3m, 9 atoms in the primitive cell, 24.06 Å³ per atom, 3.99 g/cm³", "Neighbours: Zn1 and Zn2 have 4 S at 2.26 to 2.63 Å [ZnS₄ tetrahedron, uneven bonds, angles 104 to 114°]. In1 has 4 S at 2.52 Å [InS₄ tetrahedron, angles 104 to 115°]. In2 has 6 S (3 at 2.63 and 3 at 2.75 Å) [InS₆ octahedron, angles 85 to 98°]. S1 has 3 In at 2.52 Å. S2 has 3 In at 2.63 Å and 1 Zn at 2.63 Å. S3 has 3 Zn at 2.46 Å and 1 In at 2.52 Å. S4 has 3 Zn at 2.36 Å. S5 has 1 Zn at 2.26 Å and 3 In at 2.75 Å. The shortest Zn–Zn distance is 3.97 Å and In–In 3.97 Å.", "The strongest bonds, judged by their lengths, form layers, and the shortest contact between those is Zn–S at 3.72 Å.", "Formation energy: −0.564 eV per atom, from hcp Zn (space group P6_3/mmc), tetragonal In (space group I4/mmm) and orthorhombic S₈ (space group Fddd).", "Magnetism: no moments. No lower state came from starting with parallel spins.", "Band gap (RPBE): none, or under 0.05 eV, as the valence and conduction bands touch or nearly do. The density of states at the Fermi level, averaged over about 0.1 eV, is 0.05 per eV per atom."]}, "run_times": {"this_calculation": ["RPBE single point, 4 runs (9 atoms): from 6 s (64 k-points, spin-polarised) to 8 s (196 k-points, spin-polarised, light settings) on 4 vCPUs (AMD EPYC), summing to 28 s.", "RPBE relaxation (9 atoms, 200 k-points, 10 steps): 21 s on 4 vCPUs (AMD EPYC).", "RPBE relaxation (9 atoms, 512 k-points, 2 steps): 6 s on 16 vCPUs (AMD EPYC).", "RPBE single point with band energies, 2 runs (9 atoms, 200 k-points): 9 s (bands at 24 k-points) and 18 s (bands at 148 k-points) on 4 vCPUs (AMD EPYC).", "RPBE single point with band energies (9 atoms, 200 k-points, bands at 439 k-points): 14 s on 16 vCPUs (AMD EPYC).", "Together these used 10 vCPU-minutes."]}}